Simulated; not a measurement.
{"formula": "Mg4HfIn5", "space_group": "P4/mmm", "property": "Bader charges", "method": {"name": "r²SCAN, with Bader's analysis of the density", "program": "our DFT code", "known_error": "In our tests on over 100 crystals, our DFT code's and VASP's mean charges of an element differed by 0.01 e in the median, and by about 0.3 e at most, in perchlorates, where our DFT code's match a calculation with all the electrons."}, "notes": ["Sites are numbered by element in the order of the structure's list, and are given only where an element's atoms differ by 0.05 e or more.", "A Bader charge is not an oxidation state: in a salt it's usually smaller, and in an alloy it also counts how the atoms share the space.", "Our own script averages the atoms' charges, and gives any maximum of the density on a bond between two like atoms of a non-metal or metalloid to those atoms.", "Electrons between the atoms, as in an electride, count as an atom's unless the density has a maximum there.", "The values leave out spin–orbit coupling."], "values": {"mean_charges_e": {"Mg": 1.43, "Hf": 0.77, "In": -1.3}, "charges_of_unlike_sites_e": {"Mg1": 1.46, "Mg2": 1.4, "In1": -1.4, "In2": -1.17, "In3": -1.38}, "mean_basin_volumes_Å3": {"Mg": 8.1, "Hf": 19.3, "In": 34.2}}, "structure": {"cell": {"a": 3.172, "c": 22.15}, "sites": [["Mg", "2g", 0, 0, 0.198], ["Mg", "2g", 0, 0, 0.3997], ["Hf", "1a", 0, 0, 0], ["In", "1d", 0.5, 0.5, 0.5], ["In", "2h", 0.5, 0.5, 0.0989], ["In", "2h", 0.5, 0.5, 0.2992]], "relaxed_in": "r²SCAN", "starting_structure": "a calculated one from the Alexandria database"}, "ground_state": {"method": "r²SCAN", "program": "our DFT code", "energy_above_hull_meV_per_atom": 32, "magnetic_order": "none"}, "run_times": {"this_property": ["Our DFT code, r²SCAN single point with Bader charges (10 atoms, 484 k-points): 29 s on 4 vCPUs (AMD EPYC)."]}}